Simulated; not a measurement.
{"formula": "In4Sn5Bi", "space_group": "P4/mmm", "property": "electric field gradients and quadrupole couplings", "method": {"name": "r²SCAN", "program": "dft", "known_error": "In our tests on 74 crystals, 83 quadrupole couplings of various elements lay typically 10% from the measured ones, and within 25% four times in five, though small ones can be far off."}, "notes": ["The gradients are for atoms at rest. Vzz is the tensor's principal value of largest size. A coupling is the size of eQVzz/h, for the isotope's tabulated quadrupole moment Q (Stone, IAEA, INDC(NDS)-0833, 2021, and for Bi arXiv:2503.19488). A site's number counts its element's sites in the structure's order. The gradients are calculated with harder PAW data than usual, which can change the gradients at elements other than Bi by about a tenth.", "Spin–orbit coupling is left out, which can move the gradients at and beside In, Sn and Bi. In our tests it moved some heavy elements' by next to nothing, and Bi's in Bi₂Se₃ by over half.", "The remaining notes are on the crystal's structure and ground state.", "r²SCAN puts grey tin, the reference for Sn, about 0.1 eV per atom too far below white tin, the metal (against the real difference in Mehl et al., arXiv:2010.07168). So a metal's formation energy can be about 0.1 eV too high for each Sn atom, as our fit to measured intermetallics also finds, with a wide scatter. That changes its energy above the hull only where elemental Sn is a competing phase."], "caution": "Some of these results are doubtful; see the notes after them.", "values": {"sites": {"In1": {"Vzz_1e21_V_per_m2": -2.3, "asymmetry": 0.0, "isotope": "115In", "quadrupole_coupling_size_MHz": 43.0, "highest_NQR_line_MHz": 7.17}, "In2": {"Vzz_1e21_V_per_m2": -2.13, "asymmetry": 0.0, "isotope": "115In", "quadrupole_coupling_size_MHz": 39.8, "highest_NQR_line_MHz": 6.63}, "Sn1": {"Vzz_1e21_V_per_m2": -2.62, "asymmetry": 0.0}, "Sn2": {"Vzz_1e21_V_per_m2": -2.24, "asymmetry": 0.0}, "Sn3": {"Vzz_1e21_V_per_m2": 1.57, "asymmetry": 0.0}, "Bi": {"Vzz_1e21_V_per_m2": -5.52, "asymmetry": 0.0, "Vzz_axis": "along c", "isotope": "209Bi", "quadrupole_coupling_size_MHz": 56.3, "highest_NQR_line_MHz": 9.38}}}, "structure": {"cell": {"a": 3.425, "c": 23.349}, "sites": [["In", "2g", 0, 0, 0.0986], ["In", "2g", 0, 0, 0.2941], ["Sn", "1c", 0.5, 0.5, 0], ["Sn", "2h", 0.5, 0.5, 0.1966], ["Sn", "2h", 0.5, 0.5, 0.3924], ["Bi", "1b", 0, 0, 0.5]], "relaxed_in": "r²SCAN", "starting_structure": "a calculated one from the Alexandria database"}, "ground_state": {"method": "r²SCAN", "program": "dft", "energy_above_hull_meV_per_atom": 165, "magnetic_order": "none"}, "notes_on_the_results": {"notes": ["At Bi, a coarser mesh of k-points changes the gradient by 18%.", "By Löwdin's projections, Bi's p orbital along the axis of Vzz holds 1.01 electrons, and the two across it 0.99 each on average. These counts move charge from anions to cations, so they compare only between sites with like neighbours, and to about 0.03 electron. In our tests an imbalance of under 0.2 electron followed the gradient poorly.", "At In1, In2, Sn1, Sn2 and Sn3, a coarser mesh of k-points may change the gradient by up to a quarter, or by 0.04 × 10²¹ V/m² where it is small."]}, "run_times": {"this_property": ["r²SCAN single point with electric field gradients, 2 runs (10 atoms, 800 eV cutoff): 17 s (676 k-points) and 48 s (1,444 k-points) on 16 vCPUs (AMD EPYC).", "r²SCAN single point (10 atoms, 392 k-points): 43 s on 4 vCPUs (AMD EPYC).", "Together these used 20 vCPU-minutes."]}}